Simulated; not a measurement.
{"formula": "Cs3Rb4NaCl8", "space_group": "R-3m", "property": "band gap", "method": {"name": "HSE06, without phonons or spin–orbit coupling, but for the values that name the coupling", "program": "dft"}, "notes": ["Whether the gap is direct is left open, since the calculated cell is nearly 4 copies of a smaller one, whose bands it folds together."], "structure": {"cell": {"a": 9.356, "c": 22.849}, "sites": [["Cs", "9d", 0.5, 0, 0.5], ["Rb", "3a", 0, 0, 0], ["Rb", "9e", 0.5, 0, 0], ["Na", "3b", 0, 0, 0.5], ["Cl", "6c", 0, 0, 0.2561], ["Cl", "18h", 0.1543, 0.8457, 0.5825]], "relaxed_in": "r²SCAN+rVV10", "starting_structure": "a calculated one from the Alexandria database"}, "values": {"band_gap_eV": 6.06, "gap_type": null, "least_direct_gap_eV": null, "band_gap_with_spin_orbit_eV": 6.0}, "ground_state": {"method": "r²SCAN+rVV10", "program": "dft", "energy_above_hull_meV_per_atom": 59, "band_gap_eV": 5.25, "magnetic_order": "none"}, "notes_on_the_results": {"notes": ["The gap with spin–orbit coupling is HSE06's, less the 0.06 eV that the coupling takes from the gap in r²SCAN on this structure.", "The remaining notes are on the crystal's structure and ground state.", "The crystal's relaxation began in space group C2/m with 16 atoms in the primitive cell, and ended within 0.03 Å of the higher symmetry of space group R-3m."], "on_the_method": {"known_error": "In our tests on 19 halides to which it gave over 6 eV, HSE06 was 2 eV narrower than the measured gap on average."}}, "run_times": {"this_property": ["HSE06 single point with band energies (16 atoms, 2×2×2 k-mesh, bands at 1 k-point): 24 s on 16 vCPUs (Intel Xeon).", "r²SCAN single point (16 atoms, 16 k-points): 21 s on 4 vCPUs (Intel Xeon).", "r²SCAN single point (16 atoms, 4×4×4 k-mesh): 13 s on 16 vCPUs (Intel Xeon).", "r²SCAN single point with band energies, 2 runs (16 atoms, 16 k-points): 8 s (bands at 20 k-points) and 12 s (bands at 68 k-points) on 16 vCPUs (Intel Xeon).", "r²SCAN+SOC single point with band energies (16 atoms, 16 k-points, with a search for the band edges over many further k-points): 36 s on 16 vCPUs (Intel Xeon).", "Together these used 26 vCPU-minutes.", "Of these, the runs added for a study of the band edges with spin–orbit coupling (methods run: r²SCAN, r²SCAN+SOC) used 20 vCPU-minutes.", "A calculation may also rest on runs that weren't added for it."]}}